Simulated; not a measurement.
{"formula": "Ti3SnO7", "space_group": "P2_1/m", "property": "quasiparticle band gap", "method": {"name": "G₀W₀ from r²SCAN with the DFT code's correction for the incomplete basis, without phonons or spin–orbit coupling, but for the values that name the coupling", "program": "The DFT code, with the basis correction from", "known_error": "In our tests on 28 compounds of Ti, V or Cr, G₀W₀ from r²SCAN with the basis correction and the self-energy's diagonal alone missed 9 measured band gaps by 0.3 eV on average (by 6% in the median) and by 0.9 at worst, and was too wide in 7 and too narrow in 2. It lay from 0.27 eV below to 2.61 eV above the 19 measured optical gaps, which excitons can lower, and differed from them by 32% in the median. Spin–orbit coupling was included in 24 of those tests."}, "notes": ["For the gap with spin–orbit coupling, each band edge is moved as the coupling moves it in r²SCAN.", "Excitons absorb light below this gap: by some tens of meV in a covalent semiconductor, by up to several tenths of an eV in an oxide, and by 1 to 4 eV where molecular ions or separate groups, such as NO₂⁻ or VO₄³⁻, hold them.", "Coordinates of k are in the reciprocal axes of the conventional cell."], "values": {"band_gap_eV": 2.87, "gap_type": "indirect", "valence_top_at": "near k = (0.48, 0.45, −0.42)", "conduction_bottom_at": "Γ", "least_direct_gap_eV": 3.1, "least_direct_gap_at": "near k = (0, 0.38, 0.5)", "numerical_error_eV": 0.25, "quasiparticle_weight_at_valence_top": 0.76, "quasiparticle_weight_at_conduction_bottom": 0.73, "gap_between_the_same_states_in_r²SCAN_eV": 1.67, "gap_between_the_same_states_with_bare_exchange_eV": 12.2, "band_gap_with_spin_orbit_eV": 2.87, "least_direct_gap_with_spin_orbit_eV": 3.1}, "structure": {"cell": {"a": 6.561, "b": 3.779, "c": 10.748, "beta": 97.94}, "sites": [["Ti", "2e", 0.0485, 0.25, 0.3951], ["Ti", "2e", 0.1942, 0.25, 0.0649], ["Ti", "2e", 0.7497, 0.25, 0.156], ["Sn", "2e", 0.5007, 0.25, 0.6385], ["O", "2e", 0.0688, 0.25, 0.2169], ["O", "2e", 0.2397, 0.25, 0.8818], ["O", "2e", 0.3422, 0.25, 0.4505], ["O", "2e", 0.458, 0.25, 0.1235], ["O", "2e", 0.7484, 0.25, 0.3271], ["O", "2e", 0.8567, 0.25, 0.9806], ["O", "2e", 0.9684, 0.25, 0.5727]], "relaxed_in": "r²SCAN", "starting_structure": "a guess, made by putting other elements into another crystal's structure, and relaxing or resizing it with learned potentials"}, "ground_state": {"method": "r²SCAN", "program": "dft", "energy_above_hull_meV_per_atom": 36, "band_gap_eV": 1.67, "band_gap_with_spin_orbit_eV": 1.67, "magnetic_order": "none"}, "notes_on_the_results": {"notes": ["On 30 k-points, with the screening and the empty bands cut off at 100 eV, G₀W₀'s gap is an unconverged 3.10 eV between the final edge states. Extrapolating the mesh, from 12 and 30 points, changes that by +0.01 eV. The DFT code's own correction for the incomplete basis, taken from two further runs on that finer mesh, one without it and one with it and with the program's own choice of bands and screening cutoff, changes it by −0.24 eV. An edge lies between the mesh's points, where the correction is interpolated. The numerical error is about ±0.25 eV, mostly from the basis. The basis's share of that error isn't measured for this crystal, but is taken as 40% of the correction, and at least 0.25 eV.", "The compact d levels of Ti converge very slowly with the basis in GW, so where they form a band edge, the gap rests on the DFT code's correction for that basis, and may be off by a few tenths of an eV. Its accuracy isn't established for Ti, where the error may be larger.", "Spin–orbit coupling changes r²SCAN's gap by under 0.02 eV.", "As is usual, this G₀W₀ takes only the self-energy's diagonal, and linearises the quasiparticle equation. The weights Z are from the runs without the basis correction.", "The DFT code gives the quasiparticle levels and their correction for the basis, and our own scripts extrapolate them in k-points and interpolate them onto a denser mesh of k-points."]}, "run_times": {"this_property": ["G₀W₀@r²SCAN quasiparticle energies with their ground state (22 atoms, 12 k-points, 691 bands, 100 eV screening cutoff): 56 s on 4 vCPUs (Intel Xeon).", "G₀W₀@r²SCAN quasiparticle energies with their ground state (22 atoms, 30 k-points, 691 bands, 100 eV screening cutoff): 39 s on 16 vCPUs (Intel Xeon).", "r²SCAN single point with band energies, 2 runs (22 atoms, 36 k-points): 15 s (bands at 3 k-points) and 18 s (bands at 14 k-points) on 4 vCPUs (Intel Xeon).", "G₀W₀@r²SCAN quasiparticle energies without the basis correction, with their ground state (22 atoms, 30 k-points, 691 bands, 100 eV screening cutoff): 2.8 min on 4 vCPUs (Intel Xeon).", "G₀W₀@r²SCAN quasiparticle energies with the basis correction, with their ground state (22 atoms, 30 k-points, 465 bands, 100 eV screening cutoff): 4.3 min on 4 vCPUs (Intel Xeon).", "r²SCAN+SOC single point with band energies (22 atoms, 36 k-points, with a search for the band edges over many further k-points): 21 s on 16 vCPUs (Intel Xeon).", "Together these used 50 vCPU-minutes."]}}